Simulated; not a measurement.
{"material": "amorphous Tm₀.₉Mg₀.₁O₁.₄₅ on 4H-SiC", "family": "amorphous insulators on GaN and silicon carbide", "design": {"channel": "4H-SiC", "host": "Tm", "guest": "Mg", "share": 0.1, "nitrogen": 0}, "what": "one periodic stack of amorphous Tm₀.₉Mg₀.₁O₁.₄₅ and 4H-SiC(0001), with two interfaces", "formula": "Mg4Tm34C120H24O67Si120", "method": "Quenched from the melt with the learned potential PET-MAD, and partly relaxed in r²SCAN (our DFT code) with the channel's inner planes held. The barriers use this stack's line-up, HSE06 edges for the channel, and dielectric-dependent PBE0 edges for the vibrating glass. The channel is two mirrored halves, whose backs are capped with hydrogen and face each other across a gap.", "check_against_measurements": {"summary": "Barriers for holes were compared with 18 photoemission values from three groups, mostly of simple oxides on GaN. A change of insulator within one group's values was 0.63 eV off, against 1.03 eV for predicting no change, but among the metal oxides alone it was hardly better than predicting no change. Barriers for electrons failed the same check (1.6 eV off, no better than no change), and oxynitrides, the interface's own dipole and the other properties are unchecked.", "properties": {"barrier for holes": {"bar": "missed, with an error in a change of 0.63 eV, where 0.5 was allowed and predicting no change gives 1.03", "least_change_taken_as_resolved": "0.65 eV"}}, "failed": {"barrier for electrons": "an error in a change of 1.63 eV, against a bar of 0.50 and 1.60 for predicting no change"}}, "known_limit": "Against 12 measured cases on GaN and SiC, ten of this method's conduction edges were within about 0.8 eV, as often high as low. MgO's was about 3 eV too low, and that of an oxide of Al and Ti 1.5 eV too high. So a change in the barrier for electrons between insulators was no better than predicting none. Where our DFT code holds a lanthanide's 4f shell in the core, it uses pslibrary's PAW files with an added f projector. That projector was set by agreement with VASP, so a repeat in VASP isn't wholly independent.", "caveats": ["The learned potential treated Tm as Lu. DFT has Tm with its 4f shell in the core, so the edges leave out any 4f levels.", "By our own rule, a cell is partly crystallised if its cations' strongest Bragg peak is over half a perfect crystal's. Glassy ones have 0.15 to 0.4 of it, and some lie between.", "The hybrid's gaps of these glasses can miss those of real films by about 2 eV either way. Silica's is 9.9 eV against a measured 8.9 (Afanas'ev and Stesmans, 2000), and MgO's barriers on GaN are 2.3 eV for holes and 0.1 for electrons, against a measured 1.2 and 2.8 (Supardan and colleagues, 2019)."], "quench_ps": 14.1, "partly_crystallised": false, "strongest_bragg_peak_of_the_cations": 0.362, "barriers_ev": {"electrons": 0.091, "holes": 2.529}, "r2scan_gap_at_one_k_point_ev": 2.254, "largest_force_left_ev_angstrom": 0.132, "structure_from_learned_potential": {"lattice_angstrom": [[9.228, 5.328, 0.0], [-9.228, 5.328, 0.0], [0.0, 0.0, 44.317]], "sites_fractional": [["Si", 0.9979, 0.4999, 0.6184], ["Si", 0.1643, 0.8353, 0.6183], ["Si", 0.0005, 0.0004, 0.6207], ["Si", 0.1683, 0.3367, 0.6178], ["Si", 0.3325, 0.6643, 0.6182], ["Si", 0.3357, 0.1736, 0.6193], ["Si", 0.5009, 0.5023, 0.6176], ["Si", 0.6661, 0.8331, 0.6178], ["Si", 0.4987, 0.9998, 0.6184], ["Si", 0.6665, 0.3335, 0.6171], ["Si", 0.8306, 0.666, 0.6183], ["Si", 0.8355, 0.1655, 0.618], ["C", 0.1655, 0.6678, 0.6048], ["C", 0.333, 0.0029, 0.6052], ["C", 0.1664, 0.1676, 0.6051], ["C", 0.3341, 0.5006, 0.6034], ["C", 0.4992, 0.8339, 0.6044], ["C", 0.501, 0.3354, 0.6036], ["C", 0.6668, 0.6681, 0.6037], ["C", 0.8344, 0.9991, 0.6045], ["C", 0.6667, 0.1651, 0.6044], ["C", 0.8331, 0.501, 0.6039], ["C", 0.9981, 0.8336, 0.6048], ["C", 0.0, 0.3345, 0.6042], ["Si", 0.1662, 0.6668, 0.5618], ["Si", 0.3332, 0.0006, 0.5619], ["Si", 0.1664, 0.1665, 0.5621], ["Si", 0.3334, 0.5, 0.5612], ["Si", 0.4998, 0.8335, 0.5616], ["Si", 0.4998, 0.3336, 0.5613], ["Si", 0.6668, 0.667, 0.5613], ["Si", 0.8339, 0.9998, 0.5618], ["Si", 0.6665, 0.166, 0.5616], ["Si", 0.8334, 0.5004, 0.5614], ["Si", 0.9995, 0.8335, 0.5619], ["Si", 1.0, 0.3336, 0.5615], ["C", 0.1667, 0.5, 0.5475], ["C", 0.3333, 0.8333, 0.5475], ["C", 0.1667, 1.0, 0.5475], ["C", 0.3333, 0.3333, 0.5475], ["C", 0.5, 0.6667, 0.5475], ["C", 0.5, 0.1667, 0.5475], ["C", 0.6667, 0.5, 0.5475], ["C", 0.8333, 0.8333, 0.5475], ["C", 0.6667, 1.0, 0.5475], ["C", 0.8333, 0.3333, 0.5475], ["C", 0.0, 0.6667, 0.5475], ["C", 0.0, 0.1667, 0.5475], ["Si", 0.1667, 0.5, 0.5047], ["Si", 0.3333, 0.8333, 0.5047], ["Si", 0.1667, 1.0, 0.5047], ["Si", 0.3333, 0.3333, 0.5047], ["Si", 0.5, 0.6667, 0.5047], ["Si", 0.5, 0.1667, 0.5047], ["Si", 0.6667, 0.5, 0.5047], ["Si", 0.8333, 0.8333, 0.5047], ["Si", 0.6667, 1.0, 0.5047], ["Si", 0.8333, 0.3333, 0.5047], ["Si", 0.0, 0.6667, 0.5047], ["Si", 0.0, 0.1667, 0.5047], ["C", 0.1667, 0.6667, 0.4905], ["C", 0.3333, 0.0, 0.4905], ["C", 0.1667, 0.1667, 0.4905], ["C", 0.3333, 0.5, 0.4905], ["C", 0.5, 0.8333, 0.4905], ["C", 0.5, 0.3333, 0.4905], ["C", 0.6667, 0.6667, 0.4905], ["C", 0.8333, 0.0, 0.4905], ["C", 0.6667, 0.1667, 0.4905], ["C", 0.8333, 0.5, 0.4905], ["C", 0.0, 0.8333, 0.4905], ["C", 0.0, 0.3333, 0.4905], ["Si", 0.1667, 0.6667, 0.4479], ["Si", 0.3333, 0.0, 0.4479], ["Si", 0.1667, 0.1667, 0.4479], ["Si", 0.3333, 0.5, 0.4479], ["Si", 0.5, 0.8333, 0.4479], ["Si", 0.5, 0.3333, 0.4479], ["Si", 0.6667, 0.6667, 0.4479], ["Si", 0.8333, 0.0, 0.4479], ["Si", 0.6667, 0.1667, 0.4479], ["Si", 0.8333, 0.5, 0.4479], ["Si", 0.0, 0.8333, 0.4479], ["Si", 0.0, 0.3333, 0.4479], ["C", 1.0, 0.5, 0.4338], ["C", 0.1667, 0.8333, 0.4338], ["C", 0.0, 0.0, 0.4338], ["C", 0.1667, 0.3333, 0.4338], ["C", 0.3333, 0.6667, 0.4338], ["C", 0.3333, 0.1667, 0.4338], ["C", 0.5, 0.5, 0.4338], ["C", 0.6667, 0.8333, 0.4338], ["C", 0.5, 1.0, 0.4338], ["C", 0.6667, 0.3333, 0.4338], ["C", 0.8333, 0.6667, 0.4338], ["C", 0.8333, 0.1667, 0.4338], ["Si", 1.0, 0.5, 0.3911], ["Si", 0.1667, 0.8333, 0.3911], ["Si", 0.0, 0.0, 0.3911], ["Si", 0.1667, 0.3333, 0.3911], ["Si", 0.3333, 0.6667, 0.3911], ["Si", 0.3333, 0.1667, 0.3911], ["Si", 0.5, 0.5, 0.3911], ["Si", 0.6667, 0.8333, 0.3911], ["Si", 0.5, 1.0, 0.3911], ["Si", 0.6667, 0.3333, 0.3911], ["Si", 0.8333, 0.6667, 0.3911], ["Si", 0.8333, 0.1667, 0.3911], ["C", 0.1667, 0.6667, 0.3769], ["C", 0.3333, 0.0, 0.3769], ["C", 0.1667, 0.1667, 0.3769], ["C", 0.3333, 0.5, 0.3769], ["C", 0.5, 0.8333, 0.3769], ["C", 0.5, 0.3333, 0.3769], ["C", 0.6667, 0.6667, 0.3769], ["C", 0.8333, 0.0, 0.3769], ["C", 0.6667, 0.1667, 0.3769], ["C", 0.8333, 0.5, 0.3769], ["C", 0.0, 0.8333, 0.3769], ["C", 0.0, 0.3333, 0.3769], ["H", 0.1667, 0.6667, 0.3527], ["H", 0.3333, 0.0, 0.3527], ["H", 0.1667, 0.1667, 0.3527], ["H", 0.3333, 0.5, 0.3527], ["H", 0.5, 0.8333, 0.3527], ["H", 0.5, 0.3333, 0.3527], ["H", 0.6667, 0.6667, 0.3527], ["H", 0.8333, 0.0, 0.3527], ["H", 0.6667, 0.1667, 0.3527], ["H", 0.8333, 0.5, 0.3527], ["H", 0.0, 0.8333, 0.3527], ["H", 0.0, 0.3333, 0.3527], ["Si", 0.0013, 0.5074, 0.9994], ["Si", 0.1679, 0.842, 0.9999], ["Si", 0.0002, 0.0032, 0.9994], ["Si", 0.1684, 0.3388, 0.9993], ["Si", 0.3336, 0.6722, 0.9985], ["Si", 0.3401, 0.1756, 0.0024], ["Si", 0.5011, 0.506, 0.9994], ["Si", 0.6661, 0.8385, 0.9993], ["Si", 0.5006, 0.0056, 0.999], ["Si", 0.6718, 0.3388, 0.0012], ["Si", 0.8305, 0.6713, 0.9995], ["Si", 0.8344, 0.1697, 0.9986], ["C", 0.168, 0.6721, 0.0134], ["C", 0.3361, 0.0058, 0.0146], ["C", 0.1677, 0.1713, 0.0137], ["C", 0.3332, 0.5049, 0.0135], ["C", 0.4995, 0.8378, 0.0131], ["C", 0.5059, 0.3421, 0.015], ["C", 0.6659, 0.6725, 0.0141], ["C", 0.8336, 0.0035, 0.0136], ["C", 0.6683, 0.169, 0.0139], ["C", 0.8366, 0.507, 0.0142], ["C", 0.9987, 0.8369, 0.0138], ["C", 0.0007, 0.3383, 0.0129], ["Si", 0.1669, 0.6673, 0.0564], ["Si", 0.334, 0.0007, 0.057], ["Si", 0.1664, 0.1674, 0.0567], ["Si", 0.3332, 0.501, 0.0564], ["Si", 0.4997, 0.8339, 0.0563], ["Si", 0.5013, 0.3353, 0.0572], ["Si", 0.6665, 0.6678, 0.0566], ["Si", 0.8332, 0.0003, 0.0565], ["Si", 0.6668, 0.1665, 0.0566], ["Si", 0.8343, 0.5015, 0.0568], ["Si", 0.9995, 0.8338, 0.0565], ["Si", 0.0, 0.3342, 0.0563], ["C", 0.1667, 0.5, 0.0709], ["C", 0.3333, 0.8333, 0.0709], ["C", 0.1667, 1.0, 0.0709], ["C", 0.3333, 0.3333, 0.0709], ["C", 0.5, 0.6667, 0.0709], ["C", 0.5, 0.1667, 0.0709], ["C", 0.6667, 0.5, 0.0709], ["C", 0.8333, 0.8333, 0.0709], ["C", 0.6667, 1.0, 0.0709], ["C", 0.8333, 0.3333, 0.0709], ["C", 0.0, 0.6667, 0.0709], ["C", 0.0, 0.1667, 0.0709], ["Si", 0.1667, 0.5, 0.1136], ["Si", 0.3333, 0.8333, 0.1136], ["Si", 0.1667, 1.0, 0.1136], ["Si", 0.3333, 0.3333, 0.1136], ["Si", 0.5, 0.6667, 0.1136], ["Si", 0.5, 0.1667, 0.1136], ["Si", 0.6667, 0.5, 0.1136], ["Si", 0.8333, 0.8333, 0.1136], ["Si", 0.6667, 1.0, 0.1136], ["Si", 0.8333, 0.3333, 0.1136], ["Si", 0.0, 0.6667, 0.1136], ["Si", 0.0, 0.1667, 0.1136], ["C", 0.1667, 0.6667, 0.1279], ["C", 0.3333, 0.0, 0.1279], ["C", 0.1667, 0.1667, 0.1279], ["C", 0.3333, 0.5, 0.1279], ["C", 0.5, 0.8333, 0.1279], ["C", 0.5, 0.3333, 0.1279], ["C", 0.6667, 0.6667, 0.1279], ["C", 0.8333, 0.0, 0.1279], ["C", 0.6667, 0.1667, 0.1279], ["C", 0.8333, 0.5, 0.1279], ["C", 0.0, 0.8333, 0.1279], ["C", 0.0, 0.3333, 0.1279], ["Si", 0.1667, 0.6667, 0.1705], ["Si", 0.3333, 0.0, 0.1705], ["Si", 0.1667, 0.1667, 0.1705], ["Si", 0.3333, 0.5, 0.1705], ["Si", 0.5, 0.8333, 0.1705], ["Si", 0.5, 0.3333, 0.1705], ["Si", 0.6667, 0.6667, 0.1705], ["Si", 0.8333, 0.0, 0.1705], ["Si", 0.6667, 0.1667, 0.1705], ["Si", 0.8333, 0.5, 0.1705], ["Si", 0.0, 0.8333, 0.1705], ["Si", 0.0, 0.3333, 0.1705], ["C", 1.0, 0.5, 0.1845], ["C", 0.1667, 0.8333, 0.1845], ["C", 0.0, 0.0, 0.1845], ["C", 0.1667, 0.3333, 0.1845], ["C", 0.3333, 0.6667, 0.1845], ["C", 0.3333, 0.1667, 0.1845], ["C", 0.5, 0.5, 0.1845], ["C", 0.6667, 0.8333, 0.1845], ["C", 0.5, 1.0, 0.1845], ["C", 0.6667, 0.3333, 0.1845], ["C", 0.8333, 0.6667, 0.1845], ["C", 0.8333, 0.1667, 0.1845], ["Si", 1.0, 0.5, 0.2273], ["Si", 0.1667, 0.8333, 0.2273], ["Si", 0.0, 0.0, 0.2273], ["Si", 0.1667, 0.3333, 0.2273], ["Si", 0.3333, 0.6667, 0.2273], ["Si", 0.3333, 0.1667, 0.2273], ["Si", 0.5, 0.5, 0.2273], ["Si", 0.6667, 0.8333, 0.2273], ["Si", 0.5, 1.0, 0.2273], ["Si", 0.6667, 0.3333, 0.2273], ["Si", 0.8333, 0.6667, 0.2273], ["Si", 0.8333, 0.1667, 0.2273], ["C", 0.1667, 0.6667, 0.2415], ["C", 0.3333, 0.0, 0.2415], ["C", 0.1667, 0.1667, 0.2415], ["C", 0.3333, 0.5, 0.2415], ["C", 0.5, 0.8333, 0.2415], ["C", 0.5, 0.3333, 0.2415], ["C", 0.6667, 0.6667, 0.2415], ["C", 0.8333, 0.0, 0.2415], ["C", 0.6667, 0.1667, 0.2415], ["C", 0.8333, 0.5, 0.2415], ["C", 0.0, 0.8333, 0.2415], ["C", 0.0, 0.3333, 0.2415], ["H", 0.1667, 0.6667, 0.2656], ["H", 0.3333, 0.0, 0.2656], ["H", 0.1667, 0.1667, 0.2656], ["H", 0.3333, 0.5, 0.2656], ["H", 0.5, 0.8333, 0.2656], ["H", 0.5, 0.3333, 0.2656], ["H", 0.6667, 0.6667, 0.2656], ["H", 0.8333, 0.0, 0.2656], ["H", 0.6667, 0.1667, 0.2656], ["H", 0.8333, 0.5, 0.2656], ["H", 0.0, 0.8333, 0.2656], ["H", 0.0, 0.3333, 0.2656], ["O", 0.134, 0.2806, 0.7132], ["Tm", 0.3446, 0.6271, 0.8738], ["Tm", 0.9941, 0.338, 0.9315], ["O", 0.6827, 0.3381, 0.9646], ["Tm", 0.0057, 0.5616, 0.8691], ["O", 0.6627, 0.8296, 0.6551], ["O", 0.1218, 0.6149, 0.7816], ["O", 0.0159, 0.0166, 0.7698], ["O", 0.4747, 0.1885, 0.8561], ["Tm", 0.5099, 0.1945, 0.9355], ["O", 0.9193, 0.7332, 0.7849], ["O", 0.3331, 0.6758, 0.9608], ["O", 0.6674, 0.3301, 0.6538], ["O", 0.1734, 0.7939, 0.7204], ["Tm", 0.76, 0.2001, 0.8642], ["Tm", 0.1723, 0.7123, 0.9324], ["O", 0.6132, 0.4029, 0.9114], ["Tm", 0.7771, 0.276, 0.7476], ["O", 0.0004, 0.5125, 0.9613], ["O", 0.8824, 0.7317, 0.7157], ["O", 0.006, 0.9952, 0.6573], ["Tm", 0.1085, 0.2362, 0.7591], ["O", 0.8212, 0.8898, 0.8297], ["Tm", 0.9969, 0.6366, 0.7484], ["Tm", 0.6549, 0.6701, 0.6865], ["O", 0.8435, 0.1589, 0.655], ["O", 0.6628, 0.8415, 0.9615], ["O", 0.173, 0.5766, 0.8411], ["O", 0.2372, 0.4091, 0.7882], ["Mg", 0.7439, 0.7635, 0.8651], ["O", 0.703, 0.858, 0.7187], ["Tm", 0.4422, 0.5289, 0.81], ["O", 0.8187, 0.6559, 0.6555], ["O", 0.4901, 0.6646, 0.9101], ["O", 0.9319, 0.2552, 0.7716], ["Tm", 0.1907, 0.1578, 0.9354], ["Mg", 0.5727, 0.3802, 0.7515], ["O", 0.4503, 0.5717, 0.7124], ["O", 0.6206, 0.7226, 0.7772], ["O", 0.4619, 0.7369, 0.832], ["O", 0.3097, 0.3416, 0.9059], ["Tm", 0.4944, 0.7458, 0.7418], ["Tm", 0.5119, 0.8678, 0.927], ["O", 0.3054, 0.0738, 0.912], ["Tm", 0.6755, 0.9954, 0.6857], ["O", 0.4979, 0.5146, 0.9629], ["Tm", 0.4954, 0.1687, 0.8083], ["Tm", 0.8173, 0.5127, 0.932], ["O", 0.6387, 0.0931, 0.8225], ["O", 0.8596, 0.3695, 0.899], ["O", 0.6409, 0.5717, 0.8455], ["Tm", 0.2772, 0.9849, 0.8704], ["Tm", 0.0905, 0.924, 0.6923], ["O", 0.3294, 0.6592, 0.6546], ["Tm", 0.8332, 0.8268, 0.7545], ["Mg", 0.6501, 0.6698, 0.9378], ["O", 0.1729, 0.3423, 0.9616], ["Tm", 0.4888, 0.3849, 0.8744], ["O", 0.1596, 0.0832, 0.8505], ["Tm", 0.6396, 0.9012, 0.81], ["Tm", 0.5078, 0.184, 0.6872], ["O", 0.4736, 0.9078, 0.7138], ["Tm", 0.0391, 0.9299, 0.8157], ["Tm", 0.3545, 0.9698, 0.7486], ["O", 0.3365, 0.8229, 0.8954], ["O", 0.9864, 0.4912, 0.6557], ["O", 0.5018, 0.0113, 0.9615], ["O", 0.0163, 0.1689, 0.9087], ["O", 0.444, 0.8544, 0.7765], ["O", 0.3584, 0.1939, 0.9659], ["O", 0.589, 0.4035, 0.7067], ["O", 0.0014, 0.0087, 0.9624], ["Tm", 0.3363, 0.3674, 0.687], ["O", 0.1649, 0.8421, 0.656], ["O", 0.9657, 0.2575, 0.8459], ["Tm", 0.3034, 0.7957, 0.6824], ["O", 0.8531, 0.437, 0.8326], ["O", 0.1106, 0.7961, 0.8423], ["O", 0.5024, 0.5087, 0.6543], ["O", 0.8102, 0.6629, 0.9628], ["Tm", 0.0397, 0.4118, 0.8086], ["Tm", 0.2654, 0.7666, 0.8118], ["O", 0.2892, 0.9855, 0.796], ["O", 0.1717, 0.853, 0.9638], ["O", 0.163, 0.5178, 0.9054], ["O", 0.7245, 0.2015, 0.703], ["O", 0.7776, 0.4631, 0.7633], ["O", 0.4943, 0.9964, 0.6567], ["O", 0.3375, 0.4372, 0.8507], ["O", 0.5439, 0.1799, 0.7574], ["O", 0.1728, 0.3488, 0.6548], ["O", 0.9476, 0.4571, 0.7174], ["Mg", 0.3407, 0.502, 0.9367], ["O", 0.9945, 0.6741, 0.9062], ["Tm", 0.7623, 0.5423, 0.8089], ["Tm", 0.9996, 0.3278, 0.6845], ["Tm", 0.8156, 0.491, 0.6845], ["O", 0.3499, 0.1945, 0.6562], ["O", 0.8416, 0.168, 0.9617], ["O", 0.7866, 0.8004, 0.9064], ["Tm", 0.8388, 0.9896, 0.9292], ["Tm", 0.1391, 0.2534, 0.8679], ["O", 0.53, 0.3906, 0.7947], ["O", 0.6827, 0.034, 0.9007], ["O", 0.3016, 0.0826, 0.712]]}, "structure_after_r2scan": {"lattice_angstrom": [[9.228, 5.328, 0.0], [-9.228, 5.328, 0.0], [0.0, 0.0, 44.317]], "sites_fractional": [["Si", 0.9975, 0.4959, 0.6186], ["Si", 0.1634, 0.8318, 0.6182], ["Si", 0.9995, 0.9965, 0.6207], ["Si", 0.1672, 0.3324, 0.6176], ["Si", 0.3323, 0.6597, 0.6181], ["Si", 0.335, 0.1689, 0.6191], ["Si", 0.4992, 0.4972, 0.6174], ["Si", 0.6654, 0.8279, 0.6176], ["Si", 0.4976, 0.995, 0.6184], ["Si", 0.6656, 0.3294, 0.6173], ["Si", 0.8299, 0.6617, 0.6184], ["Si", 0.8331, 0.1599, 0.6178], ["C", 0.1653, 0.6644, 0.6051], ["C", 0.3323, 0.999, 0.6052], ["C", 0.1657, 0.1638, 0.6051], ["C", 0.333, 0.4966, 0.6032], ["C", 0.4986, 0.8299, 0.6044], ["C", 0.5003, 0.3314, 0.6036], ["C", 0.6658, 0.6634, 0.6037], ["C", 0.8334, 0.9948, 0.6044], ["C", 0.6654, 0.1614, 0.6045], ["C", 0.8326, 0.4972, 0.6041], ["C", 0.9973, 0.83, 0.6049], ["C", 0.9986, 0.3303, 0.6043], ["Si", 0.1661, 0.6662, 0.5619], ["Si", 0.3332, 0.0001, 0.5619], ["Si", 0.1663, 0.1659, 0.5621], ["Si", 0.3333, 0.4994, 0.5612], ["Si", 0.4998, 0.8329, 0.5616], ["Si", 0.4997, 0.333, 0.5614], ["Si", 0.6666, 0.6661, 0.5614], ["Si", 0.8337, 0.9989, 0.5618], ["Si", 0.6662, 0.1653, 0.5616], ["Si", 0.8333, 0.4998, 0.5615], ["Si", 0.9993, 0.8329, 0.562], ["Si", 0.9997, 0.3328, 0.5616], ["C", 0.1667, 0.5, 0.5475], ["C", 0.3333, 0.8333, 0.5475], ["C", 0.1667, 1.0, 0.5475], ["C", 0.3333, 0.3333, 0.5475], ["C", 0.5, 0.6667, 0.5475], ["C", 0.5, 0.1667, 0.5475], ["C", 0.6667, 0.5, 0.5475], ["C", 0.8333, 0.8333, 0.5475], ["C", 0.6667, 1.0, 0.5475], ["C", 0.8333, 0.3333, 0.5475], ["C", 0.0, 0.6667, 0.5475], ["C", 0.0, 0.1667, 0.5475], ["Si", 0.1667, 0.5, 0.5047], ["Si", 0.3333, 0.8333, 0.5047], ["Si", 0.1667, 1.0, 0.5047], ["Si", 0.3333, 0.3333, 0.5047], ["Si", 0.5, 0.6667, 0.5047], ["Si", 0.5, 0.1667, 0.5047], ["Si", 0.6667, 0.5, 0.5047], ["Si", 0.8333, 0.8333, 0.5047], ["Si", 0.6667, 1.0, 0.5047], ["Si", 0.8333, 0.3333, 0.5047], ["Si", 0.0, 0.6667, 0.5047], ["Si", 0.0, 0.1667, 0.5047], ["C", 0.1667, 0.6667, 0.4905], ["C", 0.3333, 0.0, 0.4905], ["C", 0.1667, 0.1667, 0.4905], ["C", 0.3333, 0.5, 0.4905], ["C", 0.5, 0.8333, 0.4905], ["C", 0.5, 0.3333, 0.4905], ["C", 0.6667, 0.6667, 0.4905], ["C", 0.8333, 0.0, 0.4905], ["C", 0.6667, 0.1667, 0.4905], ["C", 0.8333, 0.5, 0.4905], ["C", 0.0, 0.8333, 0.4905], ["C", 0.0, 0.3333, 0.4905], ["Si", 0.1667, 0.6667, 0.4479], ["Si", 0.3333, 0.0, 0.4479], ["Si", 0.1667, 0.1667, 0.4479], ["Si", 0.3333, 0.5, 0.4479], ["Si", 0.5, 0.8333, 0.4479], ["Si", 0.5, 0.3333, 0.4479], ["Si", 0.6667, 0.6667, 0.4479], ["Si", 0.8333, 0.0, 0.4479], ["Si", 0.6667, 0.1667, 0.4479], ["Si", 0.8333, 0.5, 0.4479], ["Si", 0.0, 0.8333, 0.4479], ["Si", 0.0, 0.3333, 0.4479], ["C", 1.0, 0.5, 0.4338], ["C", 0.1667, 0.8333, 0.4338], ["C", 0.0, 0.0, 0.4338], ["C", 0.1667, 0.3333, 0.4338], ["C", 0.3333, 0.6667, 0.4338], ["C", 0.3333, 0.1667, 0.4338], ["C", 0.5, 0.5, 0.4338], ["C", 0.6667, 0.8333, 0.4338], ["C", 0.5, 1.0, 0.4338], ["C", 0.6667, 0.3333, 0.4338], ["C", 0.8333, 0.6667, 0.4338], ["C", 0.8333, 0.1667, 0.4338], ["Si", 1.0, 0.5, 0.3911], ["Si", 0.1667, 0.8333, 0.3911], ["Si", 0.0, 0.0, 0.3911], ["Si", 0.1667, 0.3333, 0.3911], ["Si", 0.3333, 0.6667, 0.3911], ["Si", 0.3333, 0.1667, 0.3911], ["Si", 0.5, 0.5, 0.3911], ["Si", 0.6667, 0.8333, 0.3911], ["Si", 0.5, 1.0, 0.3911], ["Si", 0.6667, 0.3333, 0.3911], ["Si", 0.8333, 0.6667, 0.3911], ["Si", 0.8333, 0.1667, 0.3911], ["C", 0.1667, 0.6667, 0.3769], ["C", 0.3333, 0.0, 0.3769], ["C", 0.1667, 0.1667, 0.3769], ["C", 0.3333, 0.5, 0.3769], ["C", 0.5, 0.8333, 0.3769], ["C", 0.5, 0.3333, 0.3769], ["C", 0.6667, 0.6667, 0.3769], ["C", 0.8333, 0.0, 0.3769], ["C", 0.6667, 0.1667, 0.3769], ["C", 0.8333, 0.5, 0.3769], ["C", 0.0, 0.8333, 0.3769], ["C", 0.0, 0.3333, 0.3769], ["H", 0.1667, 0.6667, 0.3527], ["H", 0.3333, 0.0, 0.3527], ["H", 0.1667, 0.1667, 0.3527], ["H", 0.3333, 0.5, 0.3527], ["H", 0.5, 0.8333, 0.3527], ["H", 0.5, 0.3333, 0.3527], ["H", 0.6667, 0.6667, 0.3527], ["H", 0.8333, 0.0, 0.3527], ["H", 0.6667, 0.1667, 0.3527], ["H", 0.8333, 0.5, 0.3527], ["H", 0.0, 0.8333, 0.3527], ["H", 0.0, 0.3333, 0.3527], ["Si", 0.9993, 0.5044, 0.9995], ["Si", 0.1672, 0.8411, 0.0001], ["Si", 0.0011, 0.0021, 0.9994], ["Si", 0.1675, 0.3375, 0.0], ["Si", 0.3326, 0.6709, 0.9993], ["Si", 0.3404, 0.1721, 0.0022], ["Si", 0.5001, 0.5033, 0.0002], ["Si", 0.6656, 0.8357, 0.9998], ["Si", 0.5, 0.0028, 1.0], ["Si", 0.6711, 0.3367, 0.0014], ["Si", 0.8296, 0.6693, 0.9997], ["Si", 0.8335, 0.1668, 0.9988], ["C", 0.1663, 0.6704, 0.0134], ["C", 0.3355, 0.0033, 0.015], ["C", 0.1687, 0.1701, 0.0136], ["C", 0.3325, 0.5035, 0.0139], ["C", 0.4995, 0.8358, 0.0136], ["C", 0.5048, 0.3393, 0.015], ["C", 0.6653, 0.6701, 0.0145], ["C", 0.8338, 0.0015, 0.0135], ["C", 0.6681, 0.1675, 0.0141], ["C", 0.8354, 0.5049, 0.0143], ["C", 0.9981, 0.8354, 0.0139], ["C", 0.9995, 0.3362, 0.0131], ["Si", 0.1664, 0.667, 0.0564], ["Si", 0.3339, 0.0003, 0.0571], ["Si", 0.1667, 0.1671, 0.0566], ["Si", 0.333, 0.5007, 0.0566], ["Si", 0.4998, 0.8335, 0.0565], ["Si", 0.5012, 0.3347, 0.0572], ["Si", 0.6664, 0.6674, 0.0568], ["Si", 0.8332, 0.9999, 0.0564], ["Si", 0.6668, 0.1663, 0.0567], ["Si", 0.834, 0.5012, 0.0568], ["Si", 0.9992, 0.8335, 0.0565], ["Si", 0.9997, 0.3338, 0.0564], ["C", 0.1667, 0.5, 0.0709], ["C", 0.3333, 0.8333, 0.0709], ["C", 0.1667, 1.0, 0.0709], ["C", 0.3333, 0.3333, 0.0709], ["C", 0.5, 0.6667, 0.0709], ["C", 0.5, 0.1667, 0.0709], ["C", 0.6667, 0.5, 0.0709], ["C", 0.8333, 0.8333, 0.0709], ["C", 0.6667, 1.0, 0.0709], ["C", 0.8333, 0.3333, 0.0709], ["C", 0.0, 0.6667, 0.0709], ["C", 0.0, 0.1667, 0.0709], ["Si", 0.1667, 0.5, 0.1136], ["Si", 0.3333, 0.8333, 0.1136], ["Si", 0.1667, 1.0, 0.1136], ["Si", 0.3333, 0.3333, 0.1136], ["Si", 0.5, 0.6667, 0.1136], ["Si", 0.5, 0.1667, 0.1136], ["Si", 0.6667, 0.5, 0.1136], ["Si", 0.8333, 0.8333, 0.1136], ["Si", 0.6667, 1.0, 0.1136], ["Si", 0.8333, 0.3333, 0.1136], ["Si", 0.0, 0.6667, 0.1136], ["Si", 0.0, 0.1667, 0.1136], ["C", 0.1667, 0.6667, 0.1279], ["C", 0.3333, 0.0, 0.1279], ["C", 0.1667, 0.1667, 0.1279], ["C", 0.3333, 0.5, 0.1279], ["C", 0.5, 0.8333, 0.1279], ["C", 0.5, 0.3333, 0.1279], ["C", 0.6667, 0.6667, 0.1279], ["C", 0.8333, 0.0, 0.1279], ["C", 0.6667, 0.1667, 0.1279], ["C", 0.8333, 0.5, 0.1279], ["C", 0.0, 0.8333, 0.1279], ["C", 0.0, 0.3333, 0.1279], ["Si", 0.1667, 0.6667, 0.1705], ["Si", 0.3333, 0.0, 0.1705], ["Si", 0.1667, 0.1667, 0.1705], ["Si", 0.3333, 0.5, 0.1705], ["Si", 0.5, 0.8333, 0.1705], ["Si", 0.5, 0.3333, 0.1705], ["Si", 0.6667, 0.6667, 0.1705], ["Si", 0.8333, 0.0, 0.1705], ["Si", 0.6667, 0.1667, 0.1705], ["Si", 0.8333, 0.5, 0.1705], ["Si", 0.0, 0.8333, 0.1705], ["Si", 0.0, 0.3333, 0.1705], ["C", 1.0, 0.5, 0.1845], ["C", 0.1667, 0.8333, 0.1845], ["C", 0.0, 0.0, 0.1845], ["C", 0.1667, 0.3333, 0.1845], ["C", 0.3333, 0.6667, 0.1845], ["C", 0.3333, 0.1667, 0.1845], ["C", 0.5, 0.5, 0.1845], ["C", 0.6667, 0.8333, 0.1845], ["C", 0.5, 1.0, 0.1845], ["C", 0.6667, 0.3333, 0.1845], ["C", 0.8333, 0.6667, 0.1845], ["C", 0.8333, 0.1667, 0.1845], ["Si", 1.0, 0.5, 0.2273], ["Si", 0.1667, 0.8333, 0.2273], ["Si", 0.0, 0.0, 0.2273], ["Si", 0.1667, 0.3333, 0.2273], ["Si", 0.3333, 0.6667, 0.2273], ["Si", 0.3333, 0.1667, 0.2273], ["Si", 0.5, 0.5, 0.2273], ["Si", 0.6667, 0.8333, 0.2273], ["Si", 0.5, 1.0, 0.2273], ["Si", 0.6667, 0.3333, 0.2273], ["Si", 0.8333, 0.6667, 0.2273], ["Si", 0.8333, 0.1667, 0.2273], ["C", 0.1667, 0.6667, 0.2415], ["C", 0.3333, 0.0, 0.2415], ["C", 0.1667, 0.1667, 0.2415], ["C", 0.3333, 0.5, 0.2415], ["C", 0.5, 0.8333, 0.2415], ["C", 0.5, 0.3333, 0.2415], ["C", 0.6667, 0.6667, 0.2415], ["C", 0.8333, 0.0, 0.2415], ["C", 0.6667, 0.1667, 0.2415], ["C", 0.8333, 0.5, 0.2415], ["C", 0.0, 0.8333, 0.2415], ["C", 0.0, 0.3333, 0.2415], ["H", 0.1667, 0.6667, 0.2656], ["H", 0.3333, 0.0, 0.2656], ["H", 0.1667, 0.1667, 0.2656], ["H", 0.3333, 0.5, 0.2656], ["H", 0.5, 0.8333, 0.2656], ["H", 0.5, 0.3333, 0.2656], ["H", 0.6667, 0.6667, 0.2656], ["H", 0.8333, 0.0, 0.2656], ["H", 0.6667, 0.1667, 0.2656], ["H", 0.8333, 0.5, 0.2656], ["H", 0.0, 0.8333, 0.2656], ["H", 0.0, 0.3333, 0.2656], ["O", 0.1263, 0.2626, 0.7122], ["Tm", 0.3335, 0.5708, 0.8757], ["Tm", 0.9878, 0.3308, 0.9309], ["O", 0.6823, 0.3358, 0.9647], ["Tm", 0.0082, 0.5521, 0.8698], ["O", 0.662, 0.8194, 0.6549], ["O", 0.1182, 0.5908, 0.7824], ["O", 0.0209, 0.9904, 0.7681], ["O", 0.4926, 0.1644, 0.8561], ["Tm", 0.5171, 0.1868, 0.936], ["O", 0.9161, 0.708, 0.7848], ["O", 0.3298, 0.6737, 0.9616], ["O", 0.6656, 0.3247, 0.6541], ["O", 0.1661, 0.7771, 0.7205], ["Tm", 0.7424, 0.188, 0.8641], ["Tm", 0.1647, 0.7067, 0.9335], ["O", 0.6041, 0.4023, 0.9128], ["Tm", 0.7738, 0.2529, 0.7473], ["O", 0.9956, 0.5064, 0.9613], ["O", 0.8713, 0.7035, 0.7158], ["O", 0.0043, 0.9902, 0.6576], ["Tm", 0.1055, 0.2128, 0.7583], ["O", 0.8204, 0.8529, 0.8289], ["Tm", 0.9942, 0.614, 0.7491], ["Tm", 0.6506, 0.6566, 0.686], ["O", 0.8365, 0.1479, 0.6547], ["O", 0.6614, 0.8358, 0.9621], ["O", 0.1693, 0.5449, 0.8416], ["O", 0.2275, 0.3823, 0.7885], ["Mg", 0.7384, 0.7332, 0.8654], ["O", 0.6999, 0.8423, 0.719], ["Tm", 0.4344, 0.4994, 0.8098], ["O", 0.8186, 0.6502, 0.6557], ["O", 0.484, 0.6606, 0.9118], ["O", 0.9245, 0.2237, 0.7716], ["Tm", 0.1978, 0.1734, 0.9361], ["Mg", 0.5721, 0.3607, 0.7515], ["O", 0.4439, 0.554, 0.7123], ["O", 0.6158, 0.6974, 0.7774], ["O", 0.4601, 0.7071, 0.8344], ["O", 0.2973, 0.3642, 0.9045], ["Tm", 0.4912, 0.7278, 0.7418], ["Tm", 0.5073, 0.8607, 0.9276], ["O", 0.3278, 0.1244, 0.906], ["Tm", 0.6693, 0.9801, 0.6852], ["O", 0.4944, 0.5085, 0.9638], ["Tm", 0.4954, 0.1435, 0.8073], ["Tm", 0.8127, 0.5114, 0.9317], ["O", 0.64, 0.0695, 0.8209], ["O", 0.8493, 0.3611, 0.8991], ["O", 0.6265, 0.5385, 0.8469], ["Tm", 0.2817, 0.9723, 0.8715], ["Tm", 0.085, 0.9132, 0.6921], ["O", 0.331, 0.6517, 0.6546], ["Tm", 0.8289, 0.8029, 0.7546], ["Mg", 0.643, 0.6602, 0.938], ["O", 0.1709, 0.3424, 0.9622], ["Tm", 0.4679, 0.3435, 0.8762], ["O", 0.1565, 0.0576, 0.8496], ["Tm", 0.6365, 0.8718, 0.8112], ["Tm", 0.5073, 0.1744, 0.687], ["O", 0.4681, 0.8898, 0.7143], ["Tm", 0.0459, 0.9024, 0.8144], ["Tm", 0.3475, 0.9484, 0.7485], ["O", 0.3311, 0.8333, 0.8997], ["O", 0.9872, 0.4859, 0.6561], ["O", 0.5006, 0.0054, 0.9625], ["O", 0.0145, 0.1593, 0.9091], ["O", 0.4422, 0.8328, 0.7777], ["O", 0.3599, 0.1832, 0.9655], ["O", 0.5891, 0.3913, 0.7072], ["O", 0.0071, 0.0123, 0.9623], ["Tm", 0.33, 0.3526, 0.686], ["O", 0.163, 0.8372, 0.656], ["O", 0.9483, 0.2289, 0.846], ["Tm", 0.2994, 0.7859, 0.6816], ["O", 0.8504, 0.4197, 0.8331], ["O", 0.1188, 0.7759, 0.8428], ["O", 0.4984, 0.4984, 0.6542], ["O", 0.8092, 0.6607, 0.9631], ["Tm", 0.0264, 0.3846, 0.8089], ["Tm", 0.2664, 0.7373, 0.813], ["O", 0.286, 0.9614, 0.7965], ["O", 0.1715, 0.8548, 0.9641], ["O", 0.1498, 0.5199, 0.9051], ["O", 0.719, 0.1856, 0.7025], ["O", 0.7756, 0.4369, 0.7651], ["O", 0.4917, 0.9868, 0.6568], ["O", 0.3237, 0.3922, 0.8485], ["O", 0.539, 0.158, 0.7569], ["O", 0.1703, 0.3412, 0.6546], ["O", 0.9435, 0.4379, 0.7177], ["Mg", 0.3405, 0.5069, 0.94], ["O", 0.9907, 0.6714, 0.9055], ["Tm", 0.7552, 0.5217, 0.8097], ["Tm", 0.9937, 0.3141, 0.6835], ["Tm", 0.816, 0.485, 0.6849], ["O", 0.3486, 0.1853, 0.6562], ["O", 0.8409, 0.1631, 0.9618], ["O", 0.7785, 0.7884, 0.9063], ["Tm", 0.8373, 0.9794, 0.93], ["Tm", 0.119, 0.2183, 0.8661], ["O", 0.5249, 0.3655, 0.7947], ["O", 0.6796, 0.0341, 0.9026], ["O", 0.2981, 0.0678, 0.7122]]}, "definitions": "The barrier for holes is the channel's valence edge less the insulator's, and that for electrons is the insulator's conduction edge less the channel's. By our own rule, the glass's valence edge passes over one filled level for every 20 anions, which in oxides usually puts it 0.2 to 0.7 eV under the highest, and with nitrogen can put it further. Its conduction edge passes over up to as many empty levels that are spread over fewer than ten atoms.", "run_times": ["r²SCAN and HSE06 on the channel's crystal in our DFT code (8 atoms): 8 s on 16 vCPUs (Intel Xeon).", "melt, quench and vibrations of the glass with PET-MAD, 6 runs (98 atoms): 1,657 to 2,097 s each on 4 vCPUs (AMD EPYC).", "r²SCAN relaxation of the glass in our DFT code, 6 runs (98 atoms): 132 to 425 s each on 16 vCPUs (AMD EPYC, Intel Xeon).", "levels of the glass in our DFT code, once with HSE06 and twice with dielectric-dependent PBE0, 6 runs (98 atoms): 225 to 449 s each on 16 vCPUs (AMD EPYC, Intel Xeon).", "melt and quench of the insulator on the channel with PET-MAD, 10 runs (273 atoms): 746 to 1,688 s each on 16 vCPUs (AMD EPYC, Intel Xeon).", "r²SCAN relaxation of the stack in our DFT code, 10 runs (369 atoms): 211 to 372 s each on 16 vCPUs (AMD EPYC, Intel Xeon)."]}